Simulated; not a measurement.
{"formula": "B6As", "space_group": "R-3m", "property": "refractive index and optical absorption", "method": {"name": "r²SCAN by independent particles, moved to HSE06's gap, without excitons, local fields, phonons or spin–orbit coupling", "program": "dft", "known_error": "In our tests on 54 crystals with direct gaps over 1.2 eV, it missed the refractive index measured below the gap by 3% on average, while Abbe numbers were about a quarter too high, and absorption near the edge was often only half the measured."}, "notes": ["The onsets share the error of HSE06's gap. In our tests on 150 semiconductors to which it gave 1 to 4 eV, HSE06 missed the measured gap by 0.3 eV on average, and was up to about 1 eV too narrow in ionic ones.", "Coordinates of k are in the reciprocal axes of the conventional cell.", "The remaining notes are on the crystal's structure and ground state.", "The gap in r²SCAN is typically 20 to 30% too narrow, by our tests."], "values": {"refractive_index_at_long_wavelengths": 2.69, "electronic_permittivity": 7.22, "refractive_index_at_589_nm": 2.79, "refractive_index_at_589_nm_by_polarisation": {"across c": 2.75, "along c": 2.85}, "birefringence_at_long_wavelengths": 0.074, "birefringence_at_589_nm": 0.095, "abbe_number": 24, "onset_of_direct_absorption_at_1_per_μm_eV": 4.36, "onset_above_band_gap_eV": 0.96, "onset_of_direct_absorption_at_10_per_μm_eV": 4.82, "direct_absorption_at_589_nm_per_μm": 0, "efficiency_of_an_ideal_solar_cell_0.5_μm_thick_by_direct_absorption_percent": 0.1}, "structure": {"cell": {"a": 6.132, "c": 11.897}, "sites": [["B", "18h", 0.1033, 0.8967, 0.3816], ["B", "18h", 0.1503, 0.8497, 0.5279], ["As", "6c", 0, 0, 0.1004]], "relaxed_in": "r²SCAN", "starting_structure": "a calculated one from the Materials Project"}, "ground_state": {"method": "r²SCAN", "program": "dft", "energy_above_hull_meV_per_atom": 0, "magnetic_order": "none"}, "notes_on_the_results": {"notes": ["Every transition is moved up by 0.58 eV, which makes the least direct gap 3.55 eV, as in HSE06. The band gap in HSE06 is 3.40 eV, and without phonons nothing is absorbed between the two.", "The transition across r²SCAN's least direct gap, at the zone-boundary point k = (0, 0, 1.5), is weak: its Kane energy 2|p|²/m is 0.24 eV, as a mean over polarisations (0.00 across c and 0.73 along c). The first transition at that point whose mean Kane energy is 1 eV or more lies 1.83 eV higher.", "Direct absorption that is under 1 per μm, but can still matter in a thick piece, begins at the least direct gap of 3.55 eV.", "Some polarisation reaches 1 per μm at 4.17 eV, and at 4.46 eV all of them do, a spread of 0.29 eV. By axis, it is first reached at 4.46 eV across c and 4.17 eV along c.", "Up to 11 eV, the mean ε₂, smoothed, has a peak of 16 at 7.4 eV."]}, "run_times": {"this_property": ["HSE06 single point with band energies (14 atoms, 80 k-points, bands at 5 k-points): 26 s on 16 vCPUs (AMD EPYC).", "r²SCAN single point with independent-particle optics, 2 runs (14 atoms, 175 k-points): 5 s (1 k-point for the optics, 20 empty bands) and 3.2 min (34 empty bands) on 4 vCPUs (AMD EPYC).", "Together these used 20 vCPU-minutes."]}}